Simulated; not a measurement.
{"material": "amorphous Al₄₆Hf₃₁Si₁₈Ti₅ oxide", "family": "amorphous high-κ oxides", "design": {"base": "Al", "second": "Ti", "second_percent": 5, "third": "Hf", "third_percent": 31, "fourth": "Si", "fourth_percent": 18, "nitrogen": 0}, "nominal_atomic_percent": {"Al": 16.61, "Hf": 11.19, "O": 63.9, "Si": 6.5, "Ti": 1.81}, "method": "One cell of this glass, which learned potentials quenched from the melt and DFT then relaxed. One cell's values scatter about the glass's. Springs kept the hot anions from pairing. So fast a quench leaves more disorder than a real glass has, and the composition may really crystallise or unmix. VASP then calculated the cells in r²SCAN+rVV10 at one k-point, without spin. A cell counts as relaxed if no force is over 0.15 eV/Å. A learned potential proposes how the ions follow a strain or a field, and directions in which it slides are pinned. That can leave one cell's modulus a fifth too high. The moduli are Voigt's averages, an upper bound. Neighbours are counted within 1.32 times the cation's usual distance to its three nearest anions, and their means are over the cations. The mean bond length averages each kind of bond's median. The formation energy is from the elements' crystals and molecules, whose runs had their own cutoff and k-meshes, with no correction. The electrons' responses are plain r²SCAN's. The spectrum is of independent electrons on a finer mesh, with the empty bands raised by HSE06's shift. Tauc's line is fitted where α is 30,000 to 200,000 per cm, and no gap is given where it ends well below the cells' lowest transitions. The index is at 633 nm, from ε∞ in a finite field, with that spectrum's dispersion.", "check_against_measurements": {"summary": "Against measurements on dense films and bulk glasses of oxides and oxynitrides, this method's mean error, and its root-mean-square error in a change, were: density 1% low and 5% (45 cases); Young's modulus 18% low and 21% (29 cases); index 1% high and 3% (34 cases); dielectric constant κ 3% low and 37% (76 cases); Tauc gap 13% low and 23% (31 cases, and 1 with no value). Over amorphous materials of all sorts, they were 1% high and 2% for 50 bond lengths, and 1% high and 13% for 53 coordination numbers. No formation energy or thermal conductivity was compared.", "properties": {"density": {"bar": "met", "least_change_taken_as_resolved": "12%"}, "Young's modulus": {"bar": "missed, with an error in a change of 21% (23% among films), against a bar of 11% and 64% for predicting no change", "least_change_taken_as_resolved": "26%"}, "refractive index": {"bar": "missed, with an error in a change of 4.1% among films, against a bar of 3.5% and 19% for predicting no change", "least_change_taken_as_resolved": "7%"}, "dielectric constant κ": {"bar": "missed, with an error in a change of 37% (45% among films), against a bar of 15% and 90% for predicting no change", "least_change_taken_as_resolved": "57%"}, "Tauc gap": {"bar": "missed, with an error in a change of 23%, against a bar of 9% and 39% for predicting no change", "least_change_taken_as_resolved": "26%"}, "mean bond length": {"bar": "missed, with an error in a change of 2.7% among films, against a bar of 2% and 22% for predicting no change", "least_change_taken_as_resolved": "4%"}, "mean coordination number": {"bar": "missed, with an error in a change of 13% (15% among films), against a bar of 10% and 69% for predicting no change", "least_change_taken_as_resolved": "17%"}}}, "atoms_in_the_cell": {"Al": 16, "Hf": 11, "O": 64, "Si": 7, "Ti": 2}, "density_g_per_cm3": 4.871, "youngs_modulus_gpa": 119.431, "mean_coordination": 5.0, "mean_bond_length_angstrom": 1.908, "formation_energy_ev_per_atom": -3.329, "static_dielectric_constant": 8.854, "refractive_index": 1.767, "tauc_gap_ev": 4.837, "bulk_modulus_gpa": 85.796, "shear_modulus_gpa": 47.095, "electronic_dielectric_constant": 3.054, "hse06_gap_between_levels_at_gamma_ev": 4.551, "failures": [], "structure_from_the_learned_potential": {"cubic_cell_side_angstrom": 10.851, "positions_angstrom": {"Al": [[10.49, 7.242, 8.024], [7.755, 0.556, 1.089], [9.111, 1.668, 3.786], [1.067, 5.638, 5.607], [1.0, 7.453, 3.043], [3.783, 0.11, 9.733], [0.109, 4.227, 0.231], [2.993, 5.038, 9.818], [5.581, 5.77, 1.454], [0.93, 2.078, 2.462], [7.017, 3.54, 2.196], [8.163, 10.103, 5.848], [2.379, 4.708, 1.959], [4.485, 7.173, 8.272], [4.067, 2.195, 3.018], [6.851, 10.601, 8.829]], "Hf": [[9.994, 5.068, 2.975], [0.573, 9.166, 5.448], [8.638, 8.999, 2.858], [1.846, 8.811, 9.088], [10.324, 7.586, 0.288], [9.134, 5.233, 6.311], [3.757, 10.239, 6.92], [7.594, 7.636, 8.145], [5.603, 2.664, 10.761], [8.567, 2.275, 9.823], [3.443, 7.799, 0.888]], "O": [[0.384, 9.686, 10.238], [9.297, 0.536, 0.011], [9.055, 7.319, 6.767], [1.359, 9.198, 3.486], [7.045, 9.769, 1.44], [8.412, 0.385, 2.778], [0.849, 0.875, 1.178], [8.46, 3.307, 3.267], [1.068, 7.285, 4.963], [3.433, 6.804, 9.789], [1.852, 4.584, 0.232], [6.911, 8.982, 9.767], [10.101, 5.647, 0.824], [3.482, 0.553, 3.146], [6.263, 5.144, 3.02], [7.44, 5.504, 7.483], [4.593, 4.229, 9.823], [4.89, 0.741, 6.013], [3.334, 9.413, 10.533], [4.523, 5.534, 7.447], [10.143, 3.354, 9.86], [0.746, 7.162, 9.497], [5.838, 6.777, 5.019], [5.093, 10.64, 8.534], [0.025, 3.515, 1.867], [2.169, 10.346, 5.617], [6.957, 3.379, 9.24], [1.472, 7.628, 1.257], [6.793, 0.811, 10.318], [3.818, 5.736, 1.607], [2.287, 4.528, 8.335], [4.292, 9.027, 5.207], [7.818, 9.681, 7.53], [8.314, 5.648, 4.488], [3.276, 8.338, 7.704], [2.59, 4.887, 5.724], [1.258, 5.639, 2.948], [2.55, 3.017, 2.519], [7.76, 2.405, 0.903], [10.604, 4.734, 4.843], [6.522, 2.787, 6.389], [10.826, 1.605, 3.822], [9.033, 3.291, 6.844], [4.056, 3.033, 7.036], [5.671, 7.464, 0.841], [0.095, 5.766, 7.119], [5.719, 8.098, 7.152], [6.499, 4.518, 0.727], [8.359, 1.061, 5.486], [7.296, 7.56, 3.082], [5.481, 2.529, 1.995], [0.495, 8.734, 7.43], [7.98, 1.236, 8.085], [4.686, 2.878, 4.474], [2.516, 10.757, 8.465], [6.026, 6.58, 9.195], [10.053, 7.271, 2.889], [9.212, 7.409, 9.316], [3.812, 8.628, 2.615], [4.023, 1.542, 10.611], [6.888, 9.29, 5.0], [8.349, 7.786, 0.832], [10.132, 9.469, 1.536], [9.52, 9.543, 4.818]], "Si": [[7.962, 2.128, 6.706], [3.277, 4.454, 7.09], [5.013, 2.33, 5.919], [5.71, 8.313, 5.515], [10.694, 10.668, 0.558], [6.936, 6.288, 3.953], [6.938, 8.46, 0.461]], "Ti": [[3.123, 9.814, 3.789], [6.034, 4.875, 8.551]]}}, "structure_relaxed_by_dft": {"cubic_cell_side_angstrom": 10.816, "positions_angstrom": {"Al": [[10.459, 7.214, 7.997], [7.723, 0.557, 1.086], [9.085, 1.662, 3.779], [1.073, 5.608, 5.575], [0.988, 7.432, 3.047], [3.748, 0.117, 9.711], [0.105, 4.22, 0.233], [2.966, 5.037, 9.784], [5.573, 5.751, 1.434], [0.935, 2.066, 2.454], [7.005, 3.529, 2.181], [8.132, 10.074, 5.818], [2.371, 4.706, 1.961], [4.477, 7.153, 8.231], [4.054, 2.196, 2.998], [6.821, 10.575, 8.796]], "Hf": [[9.952, 5.052, 2.964], [0.571, 9.144, 5.442], [8.598, 8.967, 2.868], [1.86, 8.741, 9.067], [10.292, 7.57, 0.287], [9.115, 5.213, 6.293], [3.738, 10.215, 6.902], [7.57, 7.616, 8.122], [5.583, 2.656, 10.718], [8.554, 2.262, 9.785], [3.442, 7.776, 0.909]], "O": [[0.387, 9.616, 10.215], [9.265, 0.522, 0.001], [9.034, 7.298, 6.734], [1.347, 9.174, 3.478], [7.005, 9.741, 1.441], [8.376, 0.388, 2.772], [0.857, 0.862, 1.17], [8.435, 3.297, 3.26], [1.067, 7.264, 4.957], [3.398, 6.81, 9.739], [1.841, 4.589, 0.244], [6.883, 8.961, 9.729], [10.055, 5.628, 0.837], [3.462, 0.562, 3.121], [6.232, 5.102, 3.002], [7.421, 5.496, 7.471], [4.57, 4.235, 9.799], [4.916, 0.721, 5.977], [3.34, 9.381, 10.511], [4.515, 5.509, 7.421], [10.115, 3.355, 9.817], [0.746, 7.095, 9.469], [5.79, 6.743, 4.993], [5.062, 10.618, 8.513], [0.022, 3.494, 1.861], [2.157, 10.337, 5.601], [6.93, 3.361, 9.201], [1.47, 7.606, 1.265], [6.761, 0.814, 10.289], [3.812, 5.718, 1.597], [2.279, 4.504, 8.302], [4.265, 9.001, 5.188], [7.786, 9.649, 7.493], [8.274, 5.62, 4.485], [3.271, 8.304, 7.649], [2.601, 4.862, 5.685], [1.255, 5.625, 2.955], [2.541, 3.015, 2.508], [7.752, 2.405, 0.892], [10.567, 4.704, 4.828], [6.511, 2.799, 6.356], [10.799, 1.592, 3.816], [9.024, 3.274, 6.852], [4.04, 2.994, 7.019], [5.642, 7.443, 0.83], [0.109, 5.74, 7.095], [5.706, 8.082, 7.118], [6.507, 4.515, 0.701], [8.331, 1.062, 5.463], [7.252, 7.515, 3.052], [5.472, 2.516, 1.983], [0.507, 8.7, 7.417], [7.925, 1.221, 8.059], [4.662, 2.876, 4.456], [2.489, 10.701, 8.446], [5.999, 6.576, 9.166], [10.007, 7.253, 2.897], [9.187, 7.401, 9.285], [3.815, 8.599, 2.628], [3.989, 1.554, 10.58], [6.873, 9.249, 4.952], [8.318, 7.757, 0.826], [10.092, 9.434, 1.546], [9.488, 9.514, 4.797]], "Si": [[7.941, 2.124, 6.688], [3.272, 4.425, 7.06], [5.008, 2.316, 5.893], [5.682, 8.285, 5.479], [10.659, 10.62, 0.555], [6.897, 6.249, 3.935], [6.911, 8.435, 0.458]], "Ti": [[3.103, 9.793, 3.78], [6.026, 4.86, 8.534]]}}, "run_times": ["melt and quench on the learned potential PET-MAD-S 1.6 (with VASP's single points, to correct its pressure), 6 runs (97 to 102 atoms): 3,020 to 7,319 s each on 4 vCPUs (AMD EPYC, Intel Xeon).", "r²SCAN+rVV10 relaxation in VASP, 6 runs (97 to 102 atoms): 266 to 1,502 s each on 16 vCPUs (AMD EPYC, Intel Xeon).", "r²SCAN response to a field in VASP, 4 runs (97 to 102 atoms): 1,308 to 2,077 s each on 16 vCPUs (AMD EPYC).", "r²SCAN+rVV10 force constants in VASP, 4 runs (97 to 102 atoms): 507 to 1,173 s each on 16 vCPUs (AMD EPYC, Intel Xeon).", "r²SCAN+rVV10 elastic constants in VASP, 6 runs (97 to 102 atoms): 657 to 1,997 s each on 16 vCPUs (AMD EPYC, Intel Xeon).", "HSE06 levels in VASP, 4 runs (97 to 102 atoms): 182 to 725 s each on 16 vCPUs (AMD EPYC).", "r²SCAN optical spectrum in VASP, 4 runs (97 to 102 atoms): 647 to 880 s each on 16 vCPUs (AMD EPYC)."]}